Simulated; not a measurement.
{"what": "The least recoil energy that knocks GeF off a surface, as in sputtering and in the ion step of plasma atomic layer etching", "surface": "bare Ge(100), with buckled dimers (p(2×2)), then modified (added HF: 4 in the cell, or 3.1 per nm²)", "kick": "It's given to the group GeF, led by its Ge, along the outward normal. All its atoms get the same velocity, whereas a real collision usually hits one. Of a recoil of the Ge alone, only 79% would be the motion of the group as a whole, so its threshold could be quite different.", "series": "Other records change the material, its ending, the modifier, its coverage, the kicked atoms or the angle.", "method": "Born–Oppenheimer molecular dynamics in plane-wave PAW DFT, with r²SCAN in VASP, a cutoff of 400 eV and no dipole correction. It has a shifted 2×2 mesh, Gaussian smearing of 0.08 eV, whose free energy it follows, and the PAW files F, Ge and H.", "search": "The kicked atoms are given one common velocity, and the rest start still, at 0 K. Velocity Verlet moves them on VASP's forces, with no thermostat and a time step that keeps each move under about 0.1 Å. As bonds stretch, the electrons are solved again from spin-polarised starts, and a lower state is taken. A trial near the threshold then goes back to about where that state became the lower. The energy that it still gains is added to the outward motion of the kicked atoms and their ligands. A trial ends once the leading atom has turned back, or has come clear, with whatever it carries, by 2.5 Å more than the covalent radii's sum and at least 4 Å, or by 0.8 Å less once it's over the whole slab and pulled by under 0.2 eV/Å. One that does neither in 1.6 ps or 700 steps, or that nears the slab's next image, counts as not leaving. One that is clear counts as leaving if it has energy to spare. That is its kinetic energy along the normal, less the binding that remains and the numerical drift of the total energy, of which a hot molecule, or one with atoms that weren't kicked, is charged only its rise's share. The binding comes from the slab and the fragment calculated apart, each neutral and as it stands. Kicks are tried until one that takes it off and one that doesn't lie within 6%. That assumes that a stronger kick never does less, which can fail where the atom runs into others or can take them with it. Where that seemed likely, a weaker kick was tried too.", "limits": "This is one site and one direction, and counts only the first flight. What leaves is taken to be neutral, and the electrons stay in their lowest state that was found. Their total spin is free to change, which a real flight may be too quick for, and would then cost more. There are no vibrations, which would spread the threshold, and no spin–orbit coupling, which would lower it for a heavy open-shell atom. It isn't the ion energy at which sputtering begins, since an ion passes on only part of its energy, and that has to be turned outwards.", "check_against_measurements": "Three thresholds in r²SCAN were checked against electron-beam damage. A threshold's largest part is the energy to free an atom, which was checked by 24 elements' cohesive energies, without zero-point or spin–orbit terms. In r²SCAN those are a mean of 0.36 eV (6%) off, and the differences between elements 0.51 eV (25%), of which 94% have the right sign. The three thresholds meet the marks that were set beforehand, but those differences miss theirs, of 20%, so a comparison between elemental solids is rough. Ge's own cohesive energy is 3.89 eV, 0.8% over its sublimation enthalpy at 298 K (CODATA, 1989). Its bonds to other elements weren't checked.", "slab": "F₄Ge₅₆H₂₀, over 128 Å². The slab was cut from the bulk crystal, with 7 atomic layers and an H-capped back. The lowest 2 layers and their H are held. Of the surface before its modification: The p(2×2) buckling stands in for the real face's closely related c(4×2). The modified layer is the lowest, in r²SCAN+rVV10 in our DFT code, of those that learned potentials proposed after 9,861 trial structures. A plasma leaves a layer that is less ordered, and often thicker. Its lattice is r²SCAN+rVV10's, from our DFT code. Its free atoms were relaxed in r²SCAN in VASP, to a largest force of 0.04 eV/Å.", "threshold_in_r²SCAN": {"eV": 6.59, "between_eV": [6.456, 6.811], "found": "where the spare energy vanishes, by interpolation", "the_Ge_leaves_just_above_it_as": "GeF", "ratio_to_the_frozen_removal_energy": 1.3, "note": "After a kick of 6.456 eV, GeF comes clear, but too slowly along the normal to get away. It then still has 0.7 eV of sideways motion, and wasn't followed further, so it might bounce off, and a kick under this threshold remove it in the end."}, "the_kicked_atoms": {"about": "In r²SCAN, before the kick. Bonds are judged by distance, up to 1.25 times the covalent radii's sum, but none is counted between a compound's cations, and only one for an H on a non-metal. Bader's charges scatter by about 0.1 e between like atoms, and divide a bond between the host's own atoms unreliably.", "kicked_mass_Da": 91.6, "depth_of_the_Ge_under_the_highest_atom_Å": 1.66, "bonds_to_the_rest_Å": {"Ge–Ge": [2.45, 2.45, 2.51]}, "bonds_within_the_group_Å": {"Ge–F": [1.78]}, "Bader_charges_e": {"the_kicked_Ge": 0.62, "the_whole_group": -0.06, "mean_of_the_atoms_that_hold_it": {"Ge": 0.09}}, "the_slab's_gap_on_these_k_points_eV": 1.42}, "frozen_removal_energy": {"about": "The energy to take the kicked atoms far away with every atom frozen, theirs and the slab's, as single points on the r²SCAN structure. The slab and the free atoms are each neutral, and each the lowest that a few starting spins led to. The other methods start from r²SCAN's electronic states, and only rVV10 has long-range dispersion. Nothing relaxes, so it's more than a desorption energy.", "eV": {"r²SCAN": 5.05, "r²SCAN+rVV10": 5.23, "PBEsol": 5.02, "RPBE": 4.1, "HSE06": 5.12}, "the_methods": "agree that it costs energy", "spread_eV": 1.13, "spread_%_of_r²SCAN's": 22.3, "moments_in_r²SCAN_μB": {"free GeF": 1, "the slab that is left": 1.0}}, "trials_in_r²SCAN": [{"kick_eV": 6.456, "outcome": "GeF comes clear, but would fall back", "after_fs": 357, "steps_calculated": 262, "highest_rise_of_the_group's_centre_Å": 5.12, "kinetic_energy_along_the_normal_eV": 0.09, "binding_that_remains_eV": 0.28, "spare_eV": -0.22, "gained_by_changes_of_spin_state_eV": 0.05, "drift_of_the_total_energy_%_of_the_kick": 1.9}, {"kick_eV": 6.811, "outcome": "GeF leaves", "after_fs": 219, "steps_calculated": 146, "highest_rise_of_the_group's_centre_Å": 4.55, "kinetic_energy_along_the_normal_eV": 0.77, "binding_that_remains_eV": 0.29, "spare_eV": 0.37, "gained_by_changes_of_spin_state_eV": 0.01, "drift_of_the_total_energy_%_of_the_kick": 1.7}, {"kick_eV": 7.37, "outcome": "GeF leaves", "after_fs": 177, "steps_calculated": 118, "highest_rise_of_the_group's_centre_Å": 4.37, "kinetic_energy_along_the_normal_eV": 1.44, "binding_that_remains_eV": 0.34, "spare_eV": 0.98, "gained_by_changes_of_spin_state_eV": 0.02, "drift_of_the_total_energy_%_of_the_kick": 1.7}], "the_slowest_flight_that_left": {"about": "In r²SCAN, after the kick of 6.811 eV. The rise, the kinetic energy and the pull are along the normal, for the centre of mass of the kicked atoms with any ligands that hung on them, less any that have broken away. Their moment is that within the PAW spheres, which hold only part of it.", "columns": ["fs", "rise_Å", "kinetic_energy_eV", "the_cell's_potential_energy_eV", "pull_back_eV_per_Å", "moment_μB"], "rows": [[14.8, 0.55, 5.93, 0.87, 2.81, 0.0], [29.8, 1.04, 4.33, 2.32, 3.38, 0.0], [46.3, 1.5, 3.26, 3.27, 1.67, 0.0], [67.3, 2.02, 2.6, 3.73, 1.02, 0.03], [89.8, 2.52, 2.09, 3.97, 1.01, 0.0], [115.3, 3.02, 1.6, 4.39, 0.92, 0.0], [143.8, 3.5, 1.19, 4.83, 0.69, 0.18], [178.3, 4.01, 0.93, 5.17, 0.35, 0.26], [215.8, 4.51, 0.77, 5.36, 0.25, 0.31]], "hardest_pull_eV_per_Å": 3.45, "at_a_rise_of_Å": 0.99, "as_GeF_comes_clear": {"angle_from_the_normal_deg": 34, "kinetic_energy_of_its_sideways_motion_eV": 0.35, "kinetic_energy_of_its_rotation_and_vibration_eV": 0.06, "kinetic_energy_of_the_slab_eV": 0.39, "largest_move_of_an_atom_of_the_slab_Å": 1.31}}, "tests_of_the_method": {"The frozen removal energy in r²SCAN on a Γ-centred 3×3 mesh": {"eV": 5.06, "difference_eV": 0.01, "difference_%": 0.1}}, "structure": {"about": "In Å, with atoms counted from 0.", "cell": [[11.313, 0.0, 0.0], [0.0, 11.313, 0.0], [0.0, 0.0, 24.8]], "symbols": ["Ge", "Ge", "Ge", "Ge", "Ge", "Ge", "Ge", "Ge", "Ge", "Ge", "Ge", "Ge", "Ge", "Ge", "Ge", "Ge", "H", "H", "H", "H", "H", "H", "H", "H", "H", "H", "H", "H", "H", "H", "H", "H", "Ge", "Ge", "Ge", "Ge", "Ge", "Ge", "Ge", "Ge", "Ge", "Ge", "Ge", "Ge", "Ge", "Ge", "Ge", "Ge", "Ge", "Ge", "Ge", "Ge", "H", "F", "F", "H", "Ge", "Ge", "Ge", "Ge", "Ge", "Ge", "Ge", "Ge", "Ge", "Ge", "Ge", "Ge", "Ge", "Ge", "Ge", "Ge", "Ge", "Ge", "Ge", "Ge", "H", "H", "F", "F"], "positions": [[8.485, 5.657, 2.938], [0.0, 8.485, 2.938], [8.485, 0.0, 2.938], [0.0, 2.828, 2.938], [2.828, 5.657, 2.938], [5.657, 8.485, 2.938], [2.828, 0.0, 2.938], [5.657, 2.828, 2.938], [9.899, 4.243, 4.352], [1.414, 7.071, 4.352], [9.899, 9.899, 4.352], [1.414, 1.414, 4.352], [4.243, 4.243, 4.352], [7.071, 7.071, 4.352], [4.243, 9.899, 4.352], [7.071, 1.414, 4.352], [7.63, 4.815, 2.007], [9.34, 6.498, 2.007], [0.842, 9.34, 2.007], [10.472, 7.63, 2.007], [7.648, 10.459, 2.0], [9.322, 0.855, 2.0], [10.459, 1.992, 2.0], [0.855, 3.665, 2.0], [1.992, 4.802, 2.0], [3.665, 6.511, 2.0], [4.802, 7.648, 2.0], [6.511, 9.322, 2.0], [1.974, 10.472, 2.007], [3.683, 0.842, 2.007], [4.815, 1.974, 2.007], [6.498, 3.683, 2.007], [0.02, 5.637, 5.763], [2.845, 8.469, 5.759], [11.292, 0.021, 5.762], [2.811, 2.846, 5.759], [1.419, 4.24, 7.251], [4.239, 7.077, 7.251], [1.413, 9.901, 7.101], [4.243, 1.414, 7.101], [2.829, 5.659, 8.713], [5.657, 8.487, 8.713], [2.828, 0.001, 8.478], [5.656, 2.829, 8.477], [4.327, 4.193, 10.032], [7.123, 6.988, 10.031], [4.192, 9.985, 10.032], [6.987, 1.467, 10.031], [6.166, 5.15, 11.329], [9.031, 7.94, 11.243], [5.149, 0.51, 11.329], [7.94, 3.375, 11.242], [5.515, 0.144, 12.777], [8.396, 2.912, 12.896], [8.572, 8.395, 12.898], [5.799, 5.516, 12.776], [-5.636, -0.02, 5.762], [-2.812, 2.812, 5.759], [5.636, -5.635, 5.762], [-2.846, -2.811, 5.759], [-4.238, -1.417, 7.251], [-1.418, 1.42, 7.251], [-4.244, 4.244, 7.101], [-1.414, -4.243, 7.101], [-2.828, 0.002, 8.713], [0.0, 2.83, 8.713], [-2.829, -5.656, 8.478], [0.0, -2.828, 8.477], [-1.33, -1.464, 10.032], [1.466, 1.331, 10.031], [-1.465, 4.328, 10.032], [1.33, -4.19, 10.031], [0.509, -0.507, 11.329], [3.374, 2.284, 11.242], [-0.508, -5.147, 11.329], [2.283, -2.282, 11.242], [-0.141, -5.513, 12.777], [0.142, -0.141, 12.777], [2.739, -2.745, 12.897], [2.914, 2.739, 12.898]], "held_atoms": [0, 1, 2, 3, 4, 5, 6, 7, 8, 9, 10, 11, 12, 13, 14, 15, 16, 17, 18, 19, 20, 21, 22, 23, 24, 25, 26, 27, 28, 29, 30, 31], "kicked_atoms": [49, 54], "direction_of_the_kick": [0, 0, 1], "moves_of_over_0.2_Å_by_the_end_of_the_trial_at_6.811_eV": {"Ge 38": [-0.11, -0.07, 0.16], "Ge 40": [-0.12, 0.08, 0.18], "Ge 45": [0.31, 0.43, 0.23], "Ge 48": [0.21, 0.23, 0.01], "Ge 49": [0.3, -0.3, 4.72], "F 54": [1.85, -1.84, 3.9], "H 55": [0.19, 0.09, 0.05], "Ge 62": [0.07, 0.11, 0.16], "Ge 65": [-0.08, 0.11, 0.18], "Ge 66": [0.12, 0.16, 0.27], "Ge 67": [-0.16, -0.12, 0.27], "Ge 68": [-0.44, -0.32, 0.23], "Ge 70": [0.17, 0.25, 0.31], "Ge 71": [-0.25, -0.18, 0.31], "Ge 72": [-0.24, -0.21, 0.01], "Ge 74": [0.21, -0.21, 0.92], "H 76": [0.92, -0.92, -0.14], "H 77": [-0.09, -0.19, 0.05], "F 79": [0.15, -0.11, 0.09]}}, "run_times": ["r²SCAN relaxation in VASP (80 atoms): 557 s on 32 vCPUs (AMD EPYC).", "single point in VASP (r²SCAN), 7 runs (78 to 80 atoms): 85 to 904 s each on 32 vCPUs (AMD EPYC, Intel Xeon).", "single points of a free atom or molecule in VASP, in several spin states (r²SCAN), 4 runs (2 atoms): 56 to 123 s each on 16 vCPUs (AMD EPYC, Intel Xeon).", "a leg of a r²SCAN trajectory in VASP, 11 runs (80 atoms): 2,137 to 5,189 s each on 32 vCPUs (AMD EPYC, Intel Xeon).", "single points in VASP (r²SCAN, r²SCAN+rVV10, PBEsol, RPBE), 2 runs (78 to 80 atoms): 190 to 565 s each on 32 vCPUs (AMD EPYC, Intel Xeon).", "single points of a free atom or molecule in VASP, in several spin states (r²SCAN, r²SCAN+rVV10, PBEsol, RPBE) (2 atoms): 68 s on 16 vCPUs (Intel Xeon).", "r²SCAN single point in VASP, with Bader's charges by critic2 (80 atoms): 136 s on 32 vCPUs (AMD EPYC).", "single points in VASP (r²SCAN, HSE06), 2 runs (78 to 80 atoms): 1,124 to 1,759 s each on 32 vCPUs (Intel Xeon).", "single points of a free atom or molecule in VASP, in several spin states (r²SCAN, HSE06) (2 atoms): 67 s on 16 vCPUs (AMD EPYC)."]}